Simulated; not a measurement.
{"formula": "La3PdGa3", "space_group": "C2/m", "property": "plasma frequency and Fermi velocity", "method": {"name": "r²SCAN", "program": "The DFT code and BoltzTraP2 26.3.1", "known_error": "In our tests on 28 metals, its plasma frequencies missed the measured ones by 13% in the median and were mostly too high, most of all in the magnets Fe and FeSn, at 1.7 and 2.6 times the measured."}, "notes": ["BoltzTraP2 interpolated the bands from 1178 irreducible k-points. The sums over the Fermi surface are at 300 K, without spin–orbit coupling. The plasma frequency is Drude's, unscreened. All electrons are taken to have one mean free path λ, which isn't calculated. Correlations that make electrons heavier are left out."], "structure": {"cell": {"a": 11.187, "b": 4.521, "c": 15.242, "beta": 110.03}, "sites": [["La", "4i", 0.0274, 0, 0.2684], ["La", "4i", 0.1787, 0, 0.5735], ["La", "4i", 0.3181, 0, 0.8922], ["Pd", "4i", 0.3934, 0, 0.1219], ["Ga", "4i", 0.0646, 0, 0.9491], ["Ga", "4i", 0.3204, 0, 0.2738], ["Ga", "4i", 0.4722, 0, 0.5768]], "relaxed_in": "r²SCAN", "starting_structure": "a calculated one from the Alexandria database"}, "values": {"plasma_frequency_eV": 1.99, "rms_fermi_velocity_1e5_m_per_s": 2.42, "resistivity_times_mean_free_path_1e-16_ohm_m2": 33.8, "lowest_plasma_frequency_eV": 1.42, "highest_plasma_frequency_eV": 2.5, "resistivity_times_mean_free_path_along_best_axis_1e-16_ohm_m2": 22.8, "resistivity_times_mean_free_path_along_worst_axis_1e-16_ohm_m2": 57.1}, "ground_state": {"method": "r²SCAN", "program": "dft", "energy_above_hull_meV_per_atom": 41, "magnetic_order": "none"}, "notes_on_the_results": {"notes": ["The plasma frequency is 2.50 eV along b, 1.90 at 9° from [10−1] and 1.42 at 9° from [101], with a root mean square of 1.99. On their own k-mesh, these sums have 0.67 states per eV and atom at the Fermi level.", "The resistivity times λ is 22.8 × 10⁻¹⁶ Ω m² along b, 36.6 at 4° from [10−1] and 57.1 at 14° from [101], with a harmonic mean of 33.8."]}, "run_times": {"this_property": ["r²SCAN single point with band energies, 7 runs (14 atoms, 144 k-points): from 17 s (bands at 64 k-points) to 1.7 min (bands at 1,178 k-points) on 16 vCPUs (AMD EPYC), summing to 6.8 min.", "BoltzTraP2, band interpolation and Boltzmann transport, 4 runs (14 atoms, 10 bands): from 3 s (64 irreducible k-points) to 7 s (1,178 irreducible k-points) on 4 vCPUs, summing to 17 s.", "Together these used 1.8 vCPU-hours."]}}